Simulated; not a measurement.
{"material": "amorphous In₅₂Sn₃₄Al₁₄ oxide", "family": "amorphous oxide semiconductors", "design": {"base": "In", "second": "Sn", "second_percent": 34, "third": "Al", "third_percent": 14, "fourth": null, "fourth_percent": 0}, "nominal_atomic_percent": {"Al": 5.24, "In": 19.48, "O": 62.55, "Sn": 12.73}, "method": "One cell of this glass, which learned potentials quenched from the melt and DFT then relaxed. One cell's values scatter about the glass's. Springs kept the hot anions from pairing. So fast a quench leaves more disorder than a real glass has, and the composition may really crystallise or unmix. VASP then calculated the cells in r²SCAN+rVV10 at one k-point, without spin. A cell counts as relaxed if no force is over 0.15 eV/Å. A learned potential proposes how the ions follow a strain or a field, and directions in which it slides are pinned. That can leave one cell's modulus a fifth too high. The moduli are Voigt's averages, an upper bound. Neighbours are counted within 1.32 times the cation's usual distance to its three nearest anions, and their means are over the cations. The mean bond length averages each kind of bond's median. The formation energy is from the elements' crystals and molecules, whose runs had their own cutoff and k-meshes, with no correction. The electrons' responses are plain r²SCAN's. ε∞ is from our DFT code, by perturbation theory on a 3×3×3 mesh, with the cells as VASP had relaxed them. The ions' part of κ is VASP's, with Born charges from a finite field at one k-point. The spectrum is VASP's, of independent electrons on a 3×3×3 mesh, with the empty bands raised by HSE06's shift. Tauc's line is fitted where α is 30,000 to 200,000 per cm, and no gap is given where it ends well below the cells' lowest transitions. The index is at 633 nm, from our DFT code's ε∞, with that spectrum's dispersion.", "check_against_measurements": {"summary": "Against measurements on dense films and bulk glasses of oxides and oxynitrides, this method's mean error, and its root-mean-square error in a change, were: density 1% low and 5% (45 cases); Young's modulus 18% low and 21% (29 cases); index 1% high and 3% (34 cases); dielectric constant κ 3% low and 37% (76 cases); Tauc gap 13% low and 23% (31 cases, and 1 with no value). Over amorphous materials of all sorts, they were 1% high and 2% for 50 bond lengths, and 1% high and 13% for 53 coordination numbers. No formation energy or thermal conductivity was compared. Those cases had ε∞ from VASP's finite field at one k-point, so the index and κ with our DFT code's ε∞ haven't been compared with measurements.", "properties": {"density": {"bar": "met", "least_change_taken_as_resolved": "12%"}, "Young's modulus": {"bar": "missed, with an error in a change of 21% (23% among films), against a bar of 11% and 64% for predicting no change", "least_change_taken_as_resolved": "26%"}, "refractive index": {"bar": "missed, with an error in a change of 4.1% among films, against a bar of 3.5% and 19% for predicting no change", "least_change_taken_as_resolved": "7%"}, "dielectric constant κ": {"bar": "missed, with an error in a change of 37% (45% among films), against a bar of 15% and 90% for predicting no change", "least_change_taken_as_resolved": "57%"}, "mean bond length": {"bar": "missed, with an error in a change of 2.7% among films, against a bar of 2% and 22% for predicting no change", "least_change_taken_as_resolved": "4%"}, "mean coordination number": {"bar": "missed, with an error in a change of 13% (15% among films), against a bar of 10% and 69% for predicting no change", "least_change_taken_as_resolved": "17%"}}}, "atoms_in_the_cell": {"Al": 5, "In": 19, "O": 62, "Sn": 13}, "density_g_per_cm3": 6.505, "youngs_modulus_gpa": 121.909, "mean_coordination": 5.649, "mean_bond_length_angstrom": 2.094, "formation_energy_ev_per_atom": -1.943, "static_dielectric_constant": 15.389, "refractive_index": 2.135, "bulk_modulus_gpa": 120.507, "shear_modulus_gpa": 45.782, "electronic_dielectric_constant": 4.311, "hse06_gap_between_levels_at_gamma_ev": 2.308, "failures": [], "structure_from_the_learned_potential": {"cubic_cell_side_angstrom": 10.757, "positions_angstrom": {"Al": [[9.145, 3.661, 2.25], [1.849, 9.984, 5.352], [5.857, 9.215, 4.568], [4.627, 6.263, 1.052], [3.531, 8.296, 3.156]], "In": [[4.969, 1.818, 9.153], [8.424, 3.205, 7.94], [8.316, 0.137, 8.283], [10.357, 6.066, 10.491], [0.598, 6.868, 3.225], [7.86, 6.655, 2.336], [2.38, 3.846, 1.5], [4.646, 1.84, 4.675], [2.189, 4.226, 4.654], [2.601, 7.239, 6.017], [9.747, 9.098, 1.365], [6.281, 5.155, 9.667], [7.602, 1.226, 0.465], [10.459, 3.086, 10.316], [10.618, 5.547, 7.016], [9.337, 8.996, 5.101], [4.944, 4.219, 6.893], [8.072, 0.877, 3.571], [2.823, 5.284, 9.18]], "O": [[8.746, 1.928, 9.641], [8.783, 9.103, 7.339], [7.491, 10.176, 10.077], [6.145, 8.66, 6.436], [4.04, 6.603, 2.675], [3.279, 6.679, 10.67], [7.555, 2.743, 2.048], [10.218, 0.309, 4.187], [1.845, 9.092, 9.374], [10.161, 7.074, 8.683], [2.968, 9.257, 6.597], [5.291, 7.993, 0.684], [6.687, 7.556, 3.792], [8.909, 2.663, 4.183], [2.842, 9.004, 1.622], [8.436, 10.698, 1.804], [6.544, 5.715, 5.967], [9.579, 8.049, 3.244], [3.538, 0.693, 8.103], [5.781, 2.22, 0.202], [9.843, 4.49, 8.827], [7.527, 10.002, 4.609], [6.436, 3.517, 8.438], [9.034, 4.26, 6.276], [1.957, 8.355, 4.111], [4.97, 8.897, 9.02], [0.505, 10.546, 1.232], [0.988, 5.963, 5.216], [4.999, 10.703, 5.381], [1.787, 6.334, 7.737], [2.392, 0.218, 3.777], [1.191, 1.858, 9.342], [10.337, 10.303, 9.296], [0.8, 3.387, 6.739], [1.305, 4.55, 10.527], [1.253, 0.749, 6.278], [3.791, 5.444, 5.498], [8.278, 7.762, 0.611], [3.81, 3.414, 3.252], [3.396, 2.841, 5.973], [9.257, 4.595, 0.723], [5.309, 1.37, 2.694], [0.902, 2.649, 4.095], [0.467, 8.979, 6.147], [4.873, 9.539, 3.008], [9.114, 6.959, 5.925], [6.238, 4.734, 3.385], [8.868, 5.097, 3.326], [2.322, 1.711, 1.508], [0.279, 7.415, 1.124], [10.353, 2.446, 1.658], [3.536, 0.029, 10.72], [9.029, 1.49, 6.85], [7.257, 6.919, 8.893], [3.504, 3.328, 8.556], [4.743, 5.7, 8.392], [6.217, 0.596, 7.974], [6.219, 3.028, 5.557], [6.385, 5.647, 0.894], [1.445, 5.043, 2.808], [4.36, 7.965, 4.812], [4.256, 4.437, 0.762]], "Sn": [[7.503, 7.349, 6.954], [5.243, 6.239, 4.321], [0.082, 8.802, 8.109], [7.693, 4.261, 4.834], [10.469, 2.012, 5.577], [3.717, 0.153, 2.062], [6.734, 8.403, 10.182], [5.523, 3.337, 1.977], [4.778, 10.006, 7.273], [3.527, 8.651, 10.471], [2.208, 2.1, 7.494], [1.416, 0.119, 10.236], [0.774, 1.141, 2.759]]}}, "structure_relaxed_by_dft": {"cubic_cell_side_angstrom": 10.739, "positions_angstrom": {"Al": [[9.144, 3.658, 2.273], [1.844, 9.972, 5.331], [5.848, 9.198, 4.555], [4.622, 6.255, 1.047], [3.517, 8.292, 3.141]], "In": [[4.927, 1.783, 9.166], [8.395, 3.191, 7.938], [8.291, 0.131, 8.27], [10.304, 6.078, 10.481], [0.573, 6.844, 3.218], [7.853, 6.642, 2.336], [2.367, 3.844, 1.491], [4.635, 1.836, 4.656], [2.176, 4.219, 4.647], [2.583, 7.229, 6.003], [9.739, 9.082, 1.348], [6.259, 5.118, 9.655], [7.581, 1.219, 0.477], [10.432, 3.094, 10.306], [10.587, 5.54, 7.011], [9.318, 8.984, 5.083], [4.931, 4.2, 6.889], [8.039, 0.887, 3.568], [2.808, 5.28, 9.171]], "O": [[8.731, 1.92, 9.635], [8.762, 9.083, 7.324], [7.479, 10.151, 10.073], [6.125, 8.632, 6.414], [4.035, 6.597, 2.668], [3.287, 6.68, 10.646], [7.553, 2.743, 2.061], [10.203, 0.294, 4.178], [1.862, 9.077, 9.361], [10.135, 7.078, 8.673], [2.957, 9.241, 6.585], [5.313, 7.975, 0.684], [6.678, 7.543, 3.796], [8.907, 2.666, 4.177], [2.852, 9.016, 1.601], [8.436, 10.676, 1.81], [6.525, 5.699, 5.964], [9.543, 8.032, 3.226], [3.501, 0.672, 8.091], [5.786, 2.254, 0.196], [9.793, 4.5, 8.825], [7.511, 9.983, 4.592], [6.407, 3.49, 8.42], [9.003, 4.258, 6.286], [1.941, 8.354, 4.084], [4.983, 8.86, 8.988], [0.513, 10.533, 1.217], [0.976, 5.958, 5.207], [4.992, 10.687, 5.369], [1.772, 6.337, 7.731], [2.404, 0.228, 3.777], [1.182, 1.866, 9.325], [10.333, 10.292, 9.273], [0.787, 3.384, 6.729], [1.291, 4.556, 10.512], [1.239, 0.742, 6.279], [3.776, 5.432, 5.494], [8.295, 7.714, 0.581], [3.808, 3.405, 3.238], [3.389, 2.832, 5.966], [9.233, 4.606, 0.752], [5.33, 1.369, 2.677], [0.909, 2.631, 4.093], [0.467, 8.956, 6.125], [4.871, 9.529, 2.996], [9.101, 6.935, 5.895], [6.229, 4.733, 3.386], [8.866, 5.098, 3.345], [2.33, 1.702, 1.496], [0.303, 7.408, 1.126], [10.346, 2.446, 1.663], [3.591, 0.056, 10.686], [9.008, 1.482, 6.839], [7.252, 6.868, 8.866], [3.489, 3.315, 8.559], [4.729, 5.693, 8.382], [6.193, 0.59, 7.973], [6.212, 3.011, 5.537], [6.37, 5.612, 0.906], [1.415, 5.018, 2.804], [4.341, 7.959, 4.796], [4.237, 4.438, 0.751]], "Sn": [[7.494, 7.329, 6.933], [5.228, 6.23, 4.325], [0.104, 8.789, 8.089], [7.681, 4.256, 4.835], [10.447, 2.002, 5.571], [3.729, 0.172, 2.052], [6.748, 8.364, 10.146], [5.527, 3.353, 1.966], [4.767, 9.985, 7.255], [3.552, 8.647, 10.444], [2.198, 2.102, 7.483], [1.432, 0.128, 10.208], [0.775, 1.131, 2.751]]}}, "run_times": ["r²SCAN response to a field in our DFT code, 4 runs (96 to 101 atoms): 26 to 32 s each on one H100."]}